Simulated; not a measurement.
{"formula": "YCu2GaAl", "space_group": "Imm2", "property": "optical response and colour of a metal", "method": {"name": "r²SCAN", "program": "dft", "known_error": "In our tests on 21 metals, its reflectance near 633 nm missed the measured one by 4 percentage points in the median, but by 19 to 28 in copper, TiN and AuAl₂, and in an earlier test by 38 in VN."}, "notes": ["The spectrum is that of independent particles, without local fields or spin–orbit coupling. The free electrons' damping isn't calculated, but taken as 0.1 eV. The transitions between bands are smeared by 0.1 eV, and their lifetimes, which would smooth peaks and dips, are left out.", "A reflectance is a flat surface's at normal incidence, and the colour is that of its mirror reflection in daylight. They and ε are means over polarisations. The film is free-standing and has that mean ε, and the sunlight is AM1.5G. The sphere is far smaller than the wavelength, and a value for a range is a mean over photon energy.", "r²SCAN puts the filled d bands of Cu too high, so any transitions from them begin too low, in a true metal by some tenths of an eV.", "The lowest plasmon is taken as the first energy at which ε₁ rises through zero with an ε₂ under 2, or under 5 if that zero is sharp. The strongest peak of energy loss can lie far higher. Over 8 eV ε₁ often grazes zero, so the plasmon can be many eV wide, and another zero could have counted. Its energy hasn't been tested against measurement."], "values": {"unscreened_plasma_energy_of_free_electrons_eV": 5.88, "least_unscreened_plasma_energy_over_polarisations_eV": 5.55, "polarisation_of_plasmon_and_onset": "none, as they are those of the mean ε", "lowest_plasmon_eV": 14.29, "interband_onset_eV": null, "reflectance_percent": {"450 nm": 42, "550 nm": 42, "633 nm": 61, "650 nm": 64}, "permittivity_at_633_nm": {"ε1": -6.8, "ε2": 8.5}, "interband_ε2": {"0.5 eV": 48, "0.75 eV": 39, "1 eV": 30, "1.25 eV": 22, "1.5 eV": 16, "2 eV": 7.7, "3 eV": 11, "5 eV": 8.4}, "plasmonic_quality_−ε1/ε2_at_633_nm": 0.8, "colour_CIELAB": {"L*": 73, "a*": 11, "b*": 4, "C*": 12}, "sunlight_absorbed_by_an_opaque_piece_percent": 36, "daylight_through_a_10_nm_film_percent": 44, "width_of_hyperbolic_range_eV": 0.0, "absorption_of_a_small_sphere_in_water_um2_per_um3": {"400 to 700 nm": 23, "700 to 1350 nm": 4.8}, "mean_interband_ε2_from_800_to_2500_nm": 29}, "structure": {"cell": {"a": 3.979, "b": 4.047, "c": 10.56}, "sites": [["Y", "2a", 0, 0, 0], ["Cu", "2a", 0, 0, 0.3869], ["Cu", "2b", 0, 0.5, 0.2511], ["Ga", "2a", 0, 0, 0.6108], ["Al", "2b", 0, 0.5, 0.7568]], "relaxed_in": "r²SCAN", "starting_structure": "a calculated one from the Alexandria database"}, "ground_state": {"method": "r²SCAN", "program": "dft", "energy_above_hull_meV_per_atom": 74, "magnetic_order": "none"}, "notes_on_the_results": {"notes": ["The free electrons' plasma energy is 5.88 eV (6.2 along a, 5.6 along b and 5.9 along c). The mean ε₁ first rises through zero at 2.33 eV, but with an ε₂ of 9.2 that is too damped to count as a plasmon. The lowest zero that is sharp, or has little loss, is the plasmon at 14.29 eV.", "Up to 8 eV, the mean ε₂ of the transitions between bands has a local peak of 12 at 3.9 eV. It is already over 1 at 0.3 eV, the lowest energy that is looked at, so no onset is given. A clear window, in which it stays under 1 just above the plasmon, is looked for only where the plasmon lies under 5 eV.", "At 633 nm, depending on the polarisation, it reflects 67% along a, 58% along b and 59% along c, a contrast of 9 points.", "Between 0.5 and 5 eV, a small sphere of it in water absorbs with its most prominent peak at 2.10 eV, where its cross-section for each volume is 28 μm² per μm³ and ε is −2.0 + 6.4i for the polarisation that absorbs most. By 5 eV that cross-section has risen further, to 63. The sphere's plasmon needs ε₁ near −3.5 and a small ε₂.", "From 2.19 eV to 2.82 eV, ε₁ is negative for one polarisation and positive for another, and that is the widest of several such stretches. But to count as hyperbolic it has to be larger in size than ε₂ in both, and no such range is 0.05 eV wide. Within that stretch it comes nearest at 2.34 eV, where ε is −2.0 + 8.4i along a, 0.24 + 11i along b and 2.1 + 8.7i along c."]}, "run_times": {"this_property": ["r²SCAN single point with independent-particle optics (5 atoms, 768 k-points, 384-point k-mesh for the optics, 65 bands, k·p interpolation between the k-points): 1.8 min on 4 vCPUs (Intel Xeon)."]}}